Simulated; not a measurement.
{"formula": "NiPd3Si4", "space_group": "P2_1/m", "property": "vacancy", "of": {"defect": "Si vacancy", "site": ["Si", "2e", 0.1767, 0.25, 0.463], "charge": 0}, "method": {"name": "r²SCAN supercell, relaxed in a fixed cell", "program": "dft", "known_error": "In 25 pure metals the vacancy's energy was 0.3 eV from the measured one on average and up to 1.1 eV off; no alloy or metallic compound was checked, and of magnetic compounds only two oxides, whose O vacancies were 0.3 and 0.9 eV too high."}, "notes": ["It is in a supercell of 96 atoms that repeats every 10.9 Å.", "An element's sites are numbered in the order in which the structure lists them."], "caution": "Some of these results are doubtful; see the notes after them.", "structure": {"cell": {"a": 5.471, "b": 3.431, "c": 12.009, "beta": 90.19}, "sites": [["Ni", "2e", 0.0029, 0.25, 0.1501], ["Pd", "2e", 0.0065, 0.25, 0.6601], ["Pd", "2e", 0.501, 0.25, 0.0936], ["Pd", "2e", 0.5048, 0.25, 0.5995], ["Si", "2e", 0.1565, 0.25, 0.9619], ["Si", "2e", 0.1767, 0.25, 0.463], ["Si", "2e", 0.6821, 0.25, 0.2787], ["Si", "2e", 0.6971, 0.25, 0.7975]], "relaxed_in": "r²SCAN", "starting_structure": "an ordered model of a disordered alloy, made by putting other elements into a structure from the Materials Project or the Crystallography Open Database and relaxing it with the learned potential PET-OMat"}, "values": {"formation_energy_with_its_atom_put_in_its_element_eV": 0.51, "the_same_with_no_atom_moved_eV": 0.82, "element_as": "Si (space group Fd-3m)", "change_of_net_moment_muB": 0.0}, "ground_state": {"method": "r²SCAN", "program": "dft", "energy_above_hull_meV_per_atom": 37, "magnetic_order": "none"}, "notes_on_the_results": {"notes": ["Of the sites that DFT relaxed, the cheapest is Si2.", "Relaxing moves the nearest atoms: 6 Pd by 0.03 Å outwards on average; 2 Si by 0.09 Å inwards on average.", "A learned potential (PET-OMat) gave DFT its first guesses, and found no other low minimum by pushing the atoms around this vacancy. Also relaxed: Si3, 0.38 eV higher (its largest move is Ni's 0.11 Å); Si4, 0.42 eV higher (its largest move is Si's 0.10 Å); Si1, 0.61 eV higher (its largest move is Ni's 0.13 Å). That comparison is only on the relaxation's coarser k-points.", "The crystal lies above a mixture that has elemental Si, so Si's chemical potential in it may be above the element's, which would raise the energy by as much."]}, "run_times": {"this_property": ["The learned potential PET-OMat, relaxations of a supercell with a vacancy (95 atoms, 4 defect positions): 72 s on 16 vCPUs (AMD EPYC).", "r²SCAN relaxation in a fixed cell, 5 runs (12 k-points, 4 steps): from 77 s (96 atoms) to 94 s (95 atoms) on 16 vCPUs (AMD EPYC), summing to 7.3 min.", "r²SCAN single point, 14 runs: from 34 s (16 atoms, 648 k-points) to 5.7 min (95 atoms, 108 k-points) on 16 vCPUs (AMD EPYC), summing to 29 min.", "r²SCAN single point (16 atoms, 72 k-points): 13 s on 4 vCPUs (AMD EPYC).", "Together these used 9.9 vCPU-hours.", "Its runs, timed or not, include those on the perfect crystal, but not any shared ones behind its element's energy."]}}